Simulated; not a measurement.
{"formula": "Na4Co3PaO8", "space_group": "C2/m", "property": "band gap", "method": {"name": "HSE06, without phonons or spin–orbit coupling, but for the values that name the coupling", "program": "dft", "known_error": "In our tests on 44 magnetic insulators of 3d metals, HSE06 missed the measured gap, mostly an edge of absorption, by 0.7 eV on average, and was usually too wide."}, "notes": ["Whether the gap is direct is left open, since the calculated cell is nearly 4 copies of a smaller one, whose bands it folds together.", "That is with the moments along c, and is only an estimate, since a magnet's band edges may be other states in the two methods.", "The remaining notes are on the crystal's structure and ground state.", "Few compounds of Pa have been made, so a missing competing phase is likelier than usual.", "r²SCAN+U can choose the wrong magnetic order, or give one to a crystal that really has none.", "With a U, an order of the d orbitals can distort a crystal far more than it really does."], "caution": "The crystal's structure or ground state is in some doubt; see the notes after the results.", "structure": {"cell": {"a": 10.809, "b": 6.322, "c": 6.545, "beta": 123.57}, "sites": [["Na", "2a", 0, 0, 0], ["Na", "2b", 0, 0.5, 0], ["Na", "4e", 0.25, 0.25, 0], ["Co", "2c", 0, 0, 0.5], ["Co", "4f", 0.25, 0.25, 0.5], ["Pa", "2d", 0, 0.5, 0.5], ["O", "4i", 0.2105, 0, 0.6786], ["O", "4i", 0.259, 0, 0.2844], ["O", "8j", 0.0081, 0.2513, 0.2771]], "relaxed_in": "r²SCAN+U (U = 2.3 eV on Co)", "starting_structure": "a calculated one from the Alexandria database"}, "values": {"band_gap_eV": 2.26, "gap_type": null, "least_direct_gap_eV": null, "band_gap_with_spin_orbit_eV": 2.23, "sizes_of_the_largest_moments_within_atomic_spheres_μB": {"Co": 2.99, "O": 0.13}}, "ground_state": {"method": "r²SCAN+U", "program": "dft", "energy_above_hull_meV_per_atom": 54, "band_gap_eV": 1.13, "band_gap_with_spin_orbit_eV": 1.1, "magnetic_order": "ferrimagnetic", "kind_of_order_is_decided_in_this_method": false}, "notes_on_the_results": {"notes": ["The gap with spin–orbit coupling is HSE06's, less the 0.03 eV that the coupling takes from the gap in r²SCAN+U on this structure.", "The remaining notes are on the crystal's structure and ground state.", "The crystal's relaxation began in space group R-3m with 16 atoms in the primitive cell, and didn't keep that symmetry.", "Against the structure on which the magnetic orders were first compared, the lowest one's relaxation strains the crystal by up to 1.0% and shifts atoms by up to 0.17 Å."]}, "run_times": {"this_property": ["HSE06 single point with band energies (16 atoms, 48 k-points, bands at 4 k-points, spin-polarised): 17 min on 16 vCPUs (Intel Xeon)."]}}